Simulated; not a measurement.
{"formula": "Cu6AuZn", "space_group": "P-6m2", "property": "Bader charges", "method": {"name": "r²SCAN, with Bader's analysis of the density", "program": "our DFT code", "known_error": "In our tests on over 100 crystals, our DFT code's and VASP's mean charges of an element differed by 0.01 e in the median, and by about 0.3 e at most, in perchlorates, where our DFT code's match a calculation with all the electrons."}, "notes": ["A Bader charge is not an oxidation state: in a salt it's usually smaller, and in an alloy it also counts how the atoms share the space.", "Our own script averages the atoms' charges, and gives any maximum of the density on a bond between two like atoms of a non-metal or metalloid to those atoms.", "Electrons between the atoms, as in an electride, count as an atom's unless the density has a maximum there.", "The values leave out spin–orbit coupling."], "values": {"mean_charges_e": {"Cu": 0.06, "Au": -0.61, "Zn": 0.22}, "mean_basin_volumes_Å3": {"Cu": 11.7, "Au": 17.8, "Zn": 12.3}}, "structure": {"cell": {"a": 5.216, "c": 4.253}, "sites": [["Cu", "3j", 0.501, 0.499, 0], ["Cu", "3k", 0.8271, 0.1729, 0.5], ["Au", "1a", 0, 0, 0], ["Zn", "1d", "1/3", "2/3", 0.5]], "relaxed_in": "r²SCAN", "starting_structure": "a calculated one from the Alexandria database"}, "ground_state": {"method": "r²SCAN", "program": "our DFT code", "energy_above_hull_meV_per_atom": 21, "magnetic_order": "none"}, "run_times": {"this_property": ["Our DFT code, r²SCAN single point with Bader charges (8 atoms, 1,200 k-points): 44 s on 4 vCPUs (AMD EPYC)."]}}